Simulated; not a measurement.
{"title": "On β-ZrF₄(100) with one added ZrF₄ unit, one Zr atom takes 1 THF", "sort": "ligand addition", "process": "A model of a step in thermal atomic layer etching. Materials and reagents are varied systematically, so this pair needn't be a known or workable etch.", "surface": "β-ZrF₄(100) with one added ZrF₄ unit. The reacting atom is the added Zr. As prepared it has 6 F as neighbours, of which 2 F are terminal. But the starting surface here is a rebuilt form that a search found, 0.06 eV below the prepared one in r²SCAN+rVV10, in which the Zr atom has 6 F as neighbours.", "notation": "Each energy is that of its equation's right side less the left, so it's negative where energy is released. What isn't in square brackets is a gas. THF is tetrahydrofuran.", "series": [{"series": "On fluorides and fluorinated surfaces, a metal atom takes 1 THF", "what_changes": "the surface", "here": "β-ZrF₄(100) with one added ZrF₄ unit"}, {"series": "On β-ZrF₄(100) with one added ZrF₄ unit, one Zr atom takes 1 of a neutral base", "what_changes": "the ligand", "here": "THF"}, {"series": "On β-ZrF₄(100) with one added ZrF₄ unit, one Zr atom takes one THF after another", "what_changes": "their number", "here": 1}], "method": {"slab": "The slab was cut from the crystal, at r²SCAN+rVV10's lattice, as a stoichiometric and nonpolar one whose ending the learned potential PET-MAD chose. Both its sides were relaxed in r²SCAN+rVV10 before its lowest atoms were held. One formula unit was then put on top, in the lowest place that the potential found, as a model of a rough surface. A search with that potential then led to a lower form of its top, which DFT confirmed and relaxed. For this record DFT relaxed all but the 54 held atoms of the slab's 165 (Zr₃₃F₁₃₂), in a periodic cell of 12.59 by 12.59 Å at 75° (1.54 nm²) that is 35 Å high.", "dft": "Plane-wave PAW DFT in our DFT code, with a cutoff of 570 eV (around which the plane waves fade out), the Γ point alone, Gaussian smearing of 0.02 eV and a dipole correction. Each gas is one molecule in a box, at the same cutoff. Structures were converged on r²SCAN+rVV10's own forces, to 0.03 eV/Å unless a doubt says otherwise, by our optimiser, in which a learned potential only chooses the next point. Each energy is then a single point with a search for lower electronic states, magnetic ones included. The values in HSE06-D3(BJ), rev-vdW-DF2, RPBE and ωB97M-V are such single points on r²SCAN+rVV10's structures, and not those methods' own minima or saddles. RPBE has no dispersion term, so can put a state that dispersion binds, as it does a large adsorbed molecule, far too high.", "search": "Each changed surface was searched with the potential PET-MAD-S 1.6, learned from r²SCAN without spin, with D3(BJ) added, in 144 to 480 relaxations from random starts, short hot dynamics, ligands placed anew and hops of anions. Only forms in which every ligand is whole and bonded to the reacting atom, and no other metal atom has moved by over 1.6 Å, were counted. Those counts include a deeper search, from new starts and with more moves of anions, for the surface without its Zr atom and 4 F. The vacancy was also searched without the limit on moves, which gained 0.1 eV at most. More starts were then made from these states' forms and their relatives' (with other ligands, or more or fewer, on this slab or a like one), and most were first relaxed and ranked with a second learned potential. Such a start led DFT to the given form of [the starting surface]. This record's counts and times leave out that ranking, and the starts that weren't kept. Molecules' shapes and spins were searched with the learned potential OrbMol-v2. DFT relaxed the lowest one or few of each, and its own lowest is given. A lower form may exist.", "crystal": "The bulk crystal is ZrF₄ in the space group C2/c, relaxed in r²SCAN+rVV10, with a 3×3×4 mesh of k-points."}, "known_errors": ["This sort of step hasn't been checked against measurements on surfaces.", "A search with twice the effort and another seed led DFT to a form of one of the changed surfaces over 0.1 eV lower in 11 of 46 repeated cases (by up to 1.33 eV). Those repeats were made without any deeper search. On halides, slabs with 1.5 to 2.1 times the atoms changed 12 cases' energies by 0.076 eV on average (2.1% of their mean size), and by at most 0.22. VASP, on the same structures and where it found the same total moments, changed 26 cases' energies by 0.035 eV on average (1.3% of their mean size), and by at most 0.18. A finer k-mesh changed 24 cases' energies by 0.007 eV on average (0.2% of their mean size), and by at most 0.08.", "With two or more ligands on the atom, one search alone can miss a far lower form. ", "Molecules and crystals passed our check of the changes between like cases, against measured or tabulated enthalpies, which include the vibrations that these energies lack. r²SCAN+rVV10's mean errors, with their shares of the enthalpies' mean size, were 0.17 eV (5%) for 19 sublimations of halides, 0.10 eV (9%) for 13 gaseous dimers and adducts, 0.31 eV (33%) for 9 gas reactions that each exchange two to four F for Cl (half of it from InF₃ alone) and 0.33 eV (35%) for 4 reactions that form gaseous acetylacetonates. In the first two groups its values mostly lie above the enthalpies. On r²SCAN+rVV10's structures the four shares were 4, 8, 50 and 52% in HSE06-D3(BJ); 11, 10, 39 and 46% in rev-vdW-DF2; 43, 42, 41 and 53% in RPBE; 4, 5, 35 and 24% in ωB97M-V.", "Energies are electronic ones, extrapolated to no smearing, with no zero-point, thermal or entropy terms and no spin–orbit coupling. They hold for this slab and coverage, and the slab's size wasn't varied for this case.", "These are differences between minima. No barrier was calculated, nor any decomposition of the ligands, and each gas is the one written molecule, though some would condense or form larger ones."], "values": [{"quantity": "energy to take up the last ligand", "definition": "[the starting surface] + THF → [the surface with 1 THF on its Zr atom]", "eV": {"r²SCAN+rVV10": -1.49, "HSE06-D3(BJ)": -1.56, "rev-vdW-DF2": -1.48, "RPBE": -1.24, "ωB97M-V": -1.47}, "agreement": "The 4 methods with dispersion agree on the sign, and span 0.09 eV, or 6% of r²SCAN+rVV10's value. RPBE, without dispersion, has the same sign as r²SCAN+rVV10."}, {"quantity": "energy for the atom to leave with its ligands", "definition": "[the surface with 1 THF on its Zr atom] → [the surface without its Zr atom and 4 F] + ZrF₄(THF)", "eV": {"r²SCAN+rVV10": 2.54, "HSE06-D3(BJ)": 2.17, "rev-vdW-DF2": 1.8, "RPBE": -0.12, "ωB97M-V": 2.55}, "agreement": "The 4 methods with dispersion agree on the sign, and span 0.75 eV, or 30% of r²SCAN+rVV10's value. RPBE, without dispersion, has the opposite sign to r²SCAN+rVV10."}, {"quantity": "energy for the atom to leave as its plain halide", "definition": "[the starting surface] → [the surface without its Zr atom and 4 F] + ZrF₄", "eV": {"r²SCAN+rVV10": 2.1, "HSE06-D3(BJ)": 1.54, "rev-vdW-DF2": 1.21, "RPBE": -0.87, "ωB97M-V": 2.12}, "agreement": "The 4 methods with dispersion agree on the sign, and span 0.91 eV, or 43% of r²SCAN+rVV10's value. RPBE, without dispersion, has the opposite sign to r²SCAN+rVV10."}, {"quantity": "energy of the whole removal from this site", "definition": "[the starting surface] + THF → [the surface without its Zr atom and 4 F] + ZrF₄(THF)", "eV": {"r²SCAN+rVV10": 1.05, "HSE06-D3(BJ)": 0.61, "rev-vdW-DF2": 0.32, "RPBE": -1.35, "ωB97M-V": 1.08}, "agreement": "The 4 methods with dispersion agree on the sign, and span 0.76 eV, or 72% of r²SCAN+rVV10's value. RPBE, without dispersion, has the opposite sign to r²SCAN+rVV10."}, {"quantity": "energy of the whole removal from the bulk crystal", "definition": "[one Zr atom's share of the bulk crystal] + THF → ZrF₄(THF)", "eV": {"r²SCAN+rVV10": 1.55, "HSE06-D3(BJ)": 1.36, "rev-vdW-DF2": 1.0, "RPBE": -0.11, "ωB97M-V": 1.58}, "agreement": "The 4 methods with dispersion agree on the sign, and span 0.58 eV, or 37% of r²SCAN+rVV10's value. RPBE, without dispersion, has the opposite sign to r²SCAN+rVV10."}], "notes": ["HSE06-D3(BJ), rev-vdW-DF2 and above all RPBE put the prepared surface below the rebuilt one, which shifts their values wherever only one side is rebuilt."], "states": {"about": "All of these are r²SCAN+rVV10's, unless a key names another method. An atom's number is its place in the cell, and a bonded neighbour is any atom within about 1.3 times the sum of the covalent radii. A slab's gap and edges are those of the whole thin slab at its k-points, surface states and underside included, so they aren't the material's own. Where a molecule has no bound empty level, its LUMO is a state of its box. The dipole is the whole cell's, and is positive where its positive end is on top. Numbers differ from state to state. Positions are those of the reacting atom, its ligands and their bonded neighbours, or of the atoms around a vacancy, with the vacuum along +z.", "each": [{"state": "the starting surface", "formula": "Zr₃₃F₁₃₂", "other_starts_relaxed_by_dft_lie_higher_by_eV": [0.06], "bonded_neighbours_Å": {"Zr161": "F164 1.88, F146 2.00, F165 2.04, F162 2.07, F141 2.07, F163 2.08"}, "bonds_that_tie_it_to_the_surface_Å": {"Zr161": [2.0, 2.04, 2.07, 2.07, 2.08]}, "bader_charges_e": {"Zr161": 2.88}, "gap_eV": {"r²SCAN+rVV10": 5.35, "HSE06-D3(BJ)": 6.89}, "band_edges_from_the_vacuum_eV": {"r²SCAN+rVV10": {"highest_filled": -10.2, "lowest_empty": -4.84}, "HSE06-D3(BJ)": {"highest_filled": -11.37, "lowest_empty": -4.48}}, "dipole_e_Å": 0.36, "positions_Å": "F141 9.02 8.54 17.37; F146 10.94 7.50 18.76; Zr161 9.47 8.69 19.39; F162 7.69 9.72 19.18; F163 10.50 10.39 18.79; F164 9.75 8.88 21.24; F165 8.31 7.00 19.41"}, {"state": "the surface with 1 THF on its Zr atom", "formula": "Zr₃₃C₄H₈OF₁₃₂", "other_starts_relaxed_by_dft_lie_higher_by_eV": [0.0, 0.07, 0.07], "bonded_neighbours_Å": {"Zr161": "F162 1.90, F164 1.90, F146 2.11, F141 2.19, F165 2.19, F163 2.33, O166 2.20"}, "bonds_that_tie_it_to_the_surface_Å": {"Zr161": [2.11, 2.19, 2.19, 2.33]}, "ligands'_bonds_to_metal_atoms_Å": ["THF: O166–Zr161 2.20"], "rise_from_its_starting_place_Å": 0.55, "bader_charges_e": {"Zr161": 2.85, "O166": -1.11, "sum over the ligands": 0.14}, "gap_eV": {"r²SCAN+rVV10": 3.25, "HSE06-D3(BJ)": 4.48}, "band_edges_from_the_vacuum_eV": {"r²SCAN+rVV10": {"highest_filled": -7.72, "lowest_empty": -4.47}, "HSE06-D3(BJ)": {"highest_filled": -8.62, "lowest_empty": -4.13}}, "dipole_e_Å": 0.69, "positions_Å": "F141 8.06 9.56 18.63; F146 10.80 7.69 18.54; Zr161 9.60 8.73 19.94; F162 9.49 7.48 21.37; F163 10.66 10.45 18.78; F164 9.03 10.20 21.00; F165 8.32 7.13 19.15; O166 11.56 9.04 20.88; C167 12.18 10.34 21.18; C168 13.21 10.03 22.24; C169 13.64 8.61 21.88; C170 12.31 7.97 21.55; H171 12.64 10.69 20.26; H172 11.38 11.01 21.49; H173 14.04 10.75 22.20; H174 12.77 10.06 23.24; H175 14.15 8.10 22.70; H176 14.29 8.61 21.00; H177 11.74 7.68 22.44; H178 12.37 7.13 20.86"}, {"state": "THF", "formula": "C₄H₈O", "bader_charges_e": {"O1": -1.09}}, {"state": "the surface without its Zr atom and 4 F", "formula": "Zr₃₂F₁₂₈", "other_starts_relaxed_by_dft_lie_higher_by_eV": [0.28], "bonded_neighbours_Å": {"F141": "Zr21 1.88", "F160": "Zr23 1.87", "Zr21": "F141 1.88, F142 1.91, F114 2.12, F111 2.14, F127 2.17, F110 2.21, F128 2.25", "Zr30": "F147 1.87, F128 2.02, F117 2.04, F134 2.04, F139 2.05, F109 2.12", "Zr26": "F148 1.87, F118 2.07, F122 2.08, F120 2.08, F125 2.10, F126 2.15, F121 2.20", "Zr22": "8 F at 2.07 to 2.14"}, "gap_eV": {"r²SCAN+rVV10": 5.56, "HSE06-D3(BJ)": 7.06}, "dipole_e_Å": 0.02, "positions_Å": "Zr21 5.99 9.62 17.95; Zr22 8.85 8.41 15.14; Zr26 12.36 7.21 17.04; Zr30 7.30 5.73 17.91; F141 6.92 10.15 19.50; F160 11.33 11.30 18.92"}, {"state": "ZrF₄(THF)", "formula": "ZrC₄H₈OF₄", "bonded_neighbours_Å": {"Zr1": "F2 1.91, F4 1.92, F3 1.92, F5 1.92, O6 2.31"}, "bader_charges_e": {"Zr1": 2.77, "F2": -0.71, "F3": -0.71, "F4": -0.71, "F5": -0.71, "O6": -1.12}, "homo_lumo_gap_eV": {"r²SCAN+rVV10": 6.31, "HSE06-D3(BJ)": 7.6}, "positions_Å": "Zr1 11.74 7.80 8.38; F2 13.57 7.27 8.29; F3 10.96 6.22 9.15; F4 11.88 9.28 9.59; F5 11.40 8.06 6.51; O6 9.54 8.51 8.43; C7 8.55 8.10 7.45; C8 7.24 8.62 8.00; C9 7.43 8.40 9.50; C10 8.88 8.79 9.71; H11 8.56 7.01 7.38; H12 8.85 8.52 6.49; H13 7.12 9.68 7.77; H14 6.38 8.08 7.60; H15 6.76 9.01 10.11; H16 7.28 7.35 9.76; H17 9.02 9.85 9.91; H18 9.39 8.21 10.48"}, {"state": "ZrF₄", "formula": "ZrF₄", "bonded_neighbours_Å": {"Zr1": "F5 1.90, F3 1.90, F2 1.90, F4 1.90"}, "bader_charges_e": {"Zr1": 2.75, "F5": -0.69}}]}, "run_times": ["r²SCAN+rVV10 relaxation in our DFT code, with the learned potential PET-MAD choosing the steps, 10 runs (160 to 178 atoms): 61 to 392 s each on 16 vCPUs (AMD EPYC, AMD EPYC 9755, Intel Xeon).", "r²SCAN+rVV10 single point in our DFT code, with a search for lower electronic states, 10 runs (160 to 178 atoms): 142 to 637 s each on 16 vCPUs (AMD EPYC, AMD EPYC 9755, Intel Xeon, Intel Xeon 6975P-C, Intel Xeon Platinum 8259CL).", "search for low forms with the learned potential PET-MAD and D3(BJ), 5 runs (160 to 178 atoms): 2,609 to 4,687 s each on 16 vCPUs (AMD EPYC, Intel Xeon).", "search for low forms with the learned potential PET-MAD and D3(BJ) (165 atoms): 3,458 s on 32 vCPUs (AMD EPYC).", "rev-vdW-DF2 single point in our DFT code, with a search for lower electronic states, 4 runs (160 to 178 atoms): 96 to 252 s each on 16 vCPUs (AMD EPYC, AMD EPYC 9755, Intel Xeon).", "RPBE single point in our DFT code, with a search for lower electronic states, 4 runs (160 to 178 atoms): 77 to 146 s each on 16 vCPUs (AMD EPYC, AMD EPYC 9755).", "HSE06-D3(BJ) single point in our DFT code, with a search for lower electronic states, 2 runs (165 to 178 atoms): 23 to 31 s each on one H100.", "ωB97M-V single point in our DFT code, with a search for lower electronic states, 2 runs (165 to 178 atoms): 79 to 90 s each on one H100.", "search for a molecule's low forms with the learned potential OrbMol-v2, 3 runs (5 to 18 atoms): 13 to 37 s each on 8 vCPUs (AMD EPYC, Intel Xeon).", "r²SCAN+rVV10 relaxation of a molecule in our DFT code, with the learned potential OrbMol-v2 choosing the steps, 3 runs (5 to 18 atoms): 16 to 51 s each on 16 vCPUs (AMD EPYC, Intel Xeon).", "r²SCAN+rVV10 single point of a molecule in our DFT code, with a search for lower electronic states, 2 runs (5 to 13 atoms): 41 to 44 s each on 8 vCPUs (AMD EPYC).", "rev-vdW-DF2 single point of a molecule in our DFT code, with a search for lower electronic states, 2 runs (5 to 13 atoms): 20 to 26 s each on 8 vCPUs (AMD EPYC).", "RPBE single point of a molecule in our DFT code, with a search for lower electronic states, 2 runs (5 to 13 atoms): 12 to 13 s each on 8 vCPUs (AMD EPYC).", "HSE06-D3(BJ) single point of a molecule in our DFT code, with a search for lower electronic states (13 atoms): 38 s on 8 vCPUs (AMD EPYC).", "a run of our DFT code that needed more memory (13 atoms): 41 s on 8 vCPUs (AMD EPYC).", "ωB97M-V single point of a molecule in our DFT code, with a search for lower electronic states, 2 runs (5 to 13 atoms): 14 to 18 s each on one H200.", "HSE06-D3(BJ) single point in our DFT code, with a search for lower electronic states, 2 runs (160 atoms): 21 to 22 s each on one H200.", "ωB97M-V single point in our DFT code, with a search for lower electronic states, 2 runs (160 atoms): 59 to 61 s each on one H200.", "r²SCAN+rVV10 single point of a molecule in our DFT code, with a search for lower electronic states (18 atoms): 126 s on 16 vCPUs (Intel Xeon).", "rev-vdW-DF2 single point of a molecule in our DFT code, with a search for lower electronic states (18 atoms): 64 s on 16 vCPUs (Intel Xeon).", "RPBE single point of a molecule in our DFT code, with a search for lower electronic states (18 atoms): 58 s on 16 vCPUs (Intel Xeon).", "HSE06-D3(BJ) single point of a molecule in our DFT code, with a search for lower electronic states (18 atoms): 50 s on 16 vCPUs (AMD EPYC).", "ωB97M-V single point of a molecule in our DFT code, with a search for lower electronic states (18 atoms): 144 s on 16 vCPUs (AMD EPYC).", "HSE06-D3(BJ) single point of a molecule in our DFT code, with a search for lower electronic states (5 atoms): 12 s on one H200.", "r²SCAN+rVV10 single point of the bulk crystal in our DFT code, with a search for lower electronic states (30 atoms): 18 s on 16 vCPUs (AMD EPYC).", "rev-vdW-DF2 single point of the bulk crystal in our DFT code, with a search for lower electronic states (30 atoms): 11 s on 16 vCPUs (AMD EPYC).", "RPBE single point of the bulk crystal in our DFT code, with a search for lower electronic states (30 atoms): 10 s on 16 vCPUs (AMD EPYC).", "HSE06-D3(BJ) single point of the bulk crystal in our DFT code, with a search for lower electronic states (30 atoms): 23 s on one H200.", "ωB97M-V single point of the bulk crystal in our DFT code, with a search for lower electronic states (30 atoms): 36 s on one H200."]}